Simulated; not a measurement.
{"formula": "Hf3TaGa2", "space_group": "Fmm2", "property": "relaxed structure and formation energy", "method": {"name": "r²SCAN", "program": "dft", "known_error": "On alloys and other crystals with few anions or none in our tests, it missed measured formation enthalpies by 0.05 eV per atom and volumes by 1.5% on average. Its competing phases and elements may have used any of our builds. Put on one zero, their energies agreed within 0.13 meV per atom in nine of ten, but about one magnetic run in fifty ended in another state."}, "notes": ["A learned potential took the relaxation's first steps, and DFT finished it. No distortion of lower symmetry was looked for, except any that an order of spins or orbitals brings, so the crystal may be unstable against one.", "The values with spin–orbit coupling rest on a further run, with no atom moved. All the others leave it out.", "The hull is built from a list of measured and predicted phases of these elements, in the same method. Most of those were relaxed by a learned potential and then loosely by DFT, which in a few left the potential's cell as it was.", "In our tests the cohesive energies of 22 transition metals missed by 0.4 eV per atom on average, and a compound carries its elements' errors in proportion.", "The states at the Fermi level are averaged over about 0.1 eV.", "A label such as Hf1 counts that element's sites, in the structure's order.", "The formation energy is relative to hcp Hf, bcc Ta and α-Ga.", "Our list of phases has no other structure of this formula, so none was compared."], "structure": {"cell": {"a": 5.202, "b": 9.236, "c": 9.361}, "sites": [["Hf", "4a", 0, 0, 0], ["Hf", "8c", 0, 0.1554, 0.3471], ["Ta", "4a", 0, 0, 0.6959], ["Ga", "8b", 0.25, 0.25, 0.0999]], "relaxed_in": "r²SCAN", "before_relaxation": {"source": "a calculated one from the Open Quantum Materials Database", "space_group": "Fmm2", "cell": {"a": 5.224, "b": 9.272, "c": 9.378}, "sites": [["Hf", "4a", 0, 0, 0], ["Hf", "8c", 0, 0.155, 0.3472], ["Ta", "4a", 0, 0, 0.6958], ["Ga", "8b", 0.25, 0.25, 0.0999]]}}, "values": {"formation_energy_eV_per_atom": -0.439, "energy_above_hull_meV_per_atom": 19, "cohesive_energy_eV_per_atom": 5.89, "band_gap_eV": 0.0, "states_at_fermi_level_per_eV_per_atom": 0.63, "unenhanced_sommerfeld_coefficient_mJ_per_K2_per_mol_of_atoms": 1.49, "density_g_per_cm3": 12.64, "volume_Å3_per_atom": 18.74, "magnetic_order": "none", "formation_energy_with_spin_orbit_eV_per_atom": -0.441, "band_gap_with_spin_orbit_eV": 0.0, "states_at_fermi_level_with_spin_orbit_per_eV_per_atom": 0.63, "dimensions_of_bonding": 3, "is_polar": true, "nearest_neighbours_Å": {"Ga–Ga": 2.6, "Hf–Ga": 2.79, "Ta–Ga": 2.8}, "neighbours": {"Hf1": "4 Ga at 2.81 Å, 3 Ta (1 at 2.85 and 2 at 3.18 Å) and 8 Hf (4 at 3.30, 2 at 3.49 and 2 at 3.55 Å)", "Hf2": "4 Ga (2 at 2.79 and 2 at 2.84 Å), 7 Hf at 2.87 to 3.55 Å and 4 Ta (2 at 3.29, 1 at 3.48 and 1 at 3.57 Å)", "Ta": "4 Ga at 2.80 Å and 11 Hf at 2.85 to 3.57 Å", "Ga": "2 Ga at 2.60 Å, 6 Hf (2 at 2.79, 2 at 2.81 and 2 at 2.84 Å) and 2 Ta at 2.80 Å"}, "lowest_mixture_of_other_formulas": [{"formula": "Hf2Ga", "space_group": "I4/mcm", "share_of_atoms": 0.5, "formation_energy_eV_per_atom": -0.466, "structure_is_from": "the Materials Project"}, {"formula": "Hf3Ta2Ga3", "space_group": "P6_3/mcm", "share_of_atoms": 0.444, "formation_energy_eV_per_atom": -0.506, "structure_is_by_analogy": true}, {"formula": "Ta", "space_group": "P-42_1m", "share_of_atoms": 0.056, "formation_energy_eV_per_atom": -0.01, "lies_below_the_elements_reference": true, "structure_is_from": "the Materials Project"}], "energy_above_that_mixture_meV_per_atom": 19}, "notes_on_the_results": {"notes": ["The relaxed crystal is itself among the listed phases, one from OQMD.", "No lower state came from starting with parallel spins."]}, "run_times": {"relaxation_and_ground_state": ["The learned potential PET-MAD, first guess at the structure, which DFT may not use (6 atoms): 9 s on 4 vCPUs (Intel Xeon).", "r²SCAN single point, 5 runs (6 atoms): from 9 s (7×7×7 k-mesh, light settings) to 22 s (96 k-points, spin-polarised) on 4 vCPUs, summing to 78 s.", "r²SCAN relaxation, 2 runs (6 atoms): 15 s (7×7×7 k-mesh, 6 steps) and 52 s (768 k-points, 4 steps) on 4 vCPUs.", "r²SCAN single point with band energies (6 atoms, 360 k-points, bands at 313 k-points): 23 s on 16 vCPUs (Intel Xeon).", "r²SCAN single point with density of states (6 atoms, 6×6×6 k-mesh, 12×12×12 k-mesh for the density of states): 31 s on 4 vCPUs (Intel Xeon Platinum 8375C).", "r²SCAN+SOC single point with density of states (6 atoms, 6×6×6 k-mesh, 12×12×12 k-mesh for the density of states): 1.7 min on 4 vCPUs (AMD EPYC 9R45).", "Together these used 25 vCPU-minutes."]}}